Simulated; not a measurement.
{"title": "A matched pair for the selective deposition of Mo: MoCl₅, with aniline as the inhibitor, on Mo(110) and on SiOCH", "precursor": "MoCl₅ [molybdenum pentachloride]", "inhibitor": "aniline", "co-reactant": "H₂ [hydrogen]", "series": ["Selective deposition: MoCl₅ [molybdenum pentachloride], after each inhibitor, on two surfaces. The first is bare Mo(110), and the second is methylated amorphous SiO₂ (a model of SiOCH), with 2.8 Si–CH₃ and 1.4 OH per nm²", "Selective deposition: MoCl₅ [molybdenum pentachloride], after aniline, on two surfaces. The first is bare Mo(110), and the second is each member in turn"], "method": "Plane-wave PAW DFT, on periodic slabs. Learned potentials quenched any glass and proposed the poses and paths, and r²SCAN+rVV10 refined the lowest, so it gives the structures, bond lengths and charges. The other functionals' energies are single points on those structures, with hybrids only where the slab has a gap. A lower pose or path may exist, and only a few sorts of first reaction were searched. On a layer those were up to three sorts at what is left of the surface, and one attack on the inhibitor.", "known_errors": "Such calculations failed our test of whether they predict a measured selectivity. A kinetic rule, which we fixed beforehand, turned their energies into a call of growth on one surface, on the other, or with no selectivity. It was right for 22 of 50 published cases (44%), where always saying “no selectivity” is right for 25. Of the 25 selective cases it got 6 and had 3 backwards, and it called 9 of the other 25 selective. Where all the functionals agreed it was right for 19 of 38. On 24 further cases it got 11, as does that same guess. This tests the slabs, the energies and that rule together, and says nothing of any one energy's accuracy. The simpler comparisons of rates that are given here weren't tested themselves, and neither they nor the methods' agreement should be read as a forecast of whether or where a film grows. Each surface is one small, ideal patch, which is taken to stay as it is. A rate is that of the most reactive site that was found, however scarce, so a face with few such sites can seem as reactive as one with many. Steps, grain boundaries, dirt, later reactions, the precursor's decomposition in the gas and the growth of nuclei are left out, so a ratio of first steps' rates isn't a film's selectivity. This method's transition states missed our check against measurements: r²SCAN+rVV10 put 18 of 19, mostly of small molecules on silicon and metals, lower against the gas than experiments do, and was off by 0.38 eV on average (76% of their mean size, or 3.7 decades in a rate at 250 °C), and rev-vdW-DF2 by 0.30 eV (59%). A second check judged r²SCAN+rVV10's mean errors by pass marks that we fixed beforehand. Its measurements are mostly of small molecules, and its desorptions mostly of weakly bound ones, near 200 K. The 55 free-energy barriers to desorption from metals were 22% off, mostly too high, which passes, but is no better than guessing one value for all (rev-vdW-DF2 was 30% off, mostly too low, and misses). Without Au and Ag r²SCAN+rVV10's error is 32%, which would miss. The 31 on bare oxides and graphite were 18% off, which passes (rev-vdW-DF2 was 29% off, and misses). The 20 prefactors of desorption were 1.5 decades off, mostly too high, which only just passes, but is no better than guessing one value for all. The 16 free-energy barriers to a first reaction on metals were 26% off, mostly too low, which misses (rev-vdW-DF2 was 26% off, mostly too low, and misses). The 14 free-energy barriers to a layer's decomposition on metals were 51% off, mostly too high, which misses, and is no better than guessing one value for all (rev-vdW-DF2 was 50% off, and misses). The worst was four times too high, in a perfect layer that left its fragments no free site, and 3 more layers gave no value. The 10 chances that a precursor reacts at a collision were 4.2 decades off, too high in 8, which misses, and is no better than guessing one value for all (rev-vdW-DF2 was 4.0 decades off, too high in 8, and misses). About half of those references are our estimates from the dose that saturates a face, whereas the calculation is for its best site. The 12 chances that H₂ or CH₄ reacts at a collision with a metal were 1.6 decades off, too high in 12, which passes (rev-vdW-DF2 was 1.0 decades off, too high in 10, and passes). The 43 full layers' densities were 27% off, which misses. On metals the outcome was right for 42 of 43 molecules that react on heating, and 18 of 27 that leave whole, which misses. Another 5 of its slowest cases hadn't ended. No rate was checked for a precursor of Mo, Ru or Hf, on a native oxide, or for any precursor on a layer. The SiOCH slab may not be in its lowest form. ", "definitions": "Energies are electronic ones, in eV, with no zero-point term. A binding energy, a top and a reaction energy count from the surface and the molecule apart, and are negative where they lie lower. A reaction's top is its highest saddle, or what stands in for one, and its products may lie higher still. Its barrier is that top above the whole molecule's bound state, as it's given. No barrier was searched between that state and the gas or a path's start, so the desorption barrier is taken as the binding's size. A reaction's values are those of the site where its path was followed, and its product may lie lower at another. A table of the fastest reaction's rates takes each method's own fastest at each temperature. But on a layer each reaction's way in from the gas was followed too, and gives the top where it's the harder step. A layer's loss counts from the intact layer, with any co-reactant apart. It's that of one of the better-held molecules, so a weaker one may go sooner, and the last ones later. A method that has no value for it is given r²SCAN+rVV10's in the fates. Those and the uptakes are a freshly dosed layer's, before any co-reactant. A star marks what is bound to the surface, and ·H a molecule or ligand that has taken up a hydrogen.", "rates": {"about": "Rates are by transition-state theory, from each named method's energies on r²SCAN+rVV10's structures, with a value for each temperature. The spread is the range of the methods' logarithms. rev-vdW-DF2 and optB88-vdW are close kin, so their agreement shows little. Gases are ideal, with their translation, rigid rotation, symmetry number and spin. Calculated vibrations are r²SCAN+rVV10's harmonic ones, of the whole molecule and of the surface's light atoms that it engages. A small imaginary one counts as real, and any under 50 cm⁻¹ is raised to that. Vibrations from the clean face are r²SCAN+rVV10's harmonic ones for the same sort of state without the inhibitor, so they leave out any entropy that crowding takes. Estimated vibrations come from a rule of ours, which turns a gas's rigid motions into soft vibrations and is fitted to calculated ones, so their prefactors are only typical ones. On 919 calculated states, most of them outside that fit, it misses the free energy's thermal part by 12% on average (about 13-fold in a rate at 280 °C), and by far more with bulky ligands, so it's shifted to match a like calculated state where there is one. Every site is taken to cover 0.2 nm², to match the calculated one, to ignore its neighbours and to trap each molecule that strikes it while it's empty. Desorption follows from that by detailed balance. “At once” marks a constant over kT/h, about 10¹³ s⁻¹, where this theory fails and no spread is given. A reaction's rate is how fast an unreacted site is converted for good, if that were its only reaction. A product can fall back until its by-product leaves, or until a further step uses it up, which is assumed to take a second. Only the time that a site spends unreacted is counted, so a rate can exceed that step's. A reaction with no barrier, whose product lies below the bound molecule, is taken straight from the gas, with no wait as that molecule, so its rate is an upper limit. A layer's group that leaves as a molecule counts as lost only once it's in the gas. An H atom that splits off an arriving molecule on a metal is assumed not to return. The rate includes the wait for a molecule, so it can't exceed the collisions, and methods that all reach that limit may still differ on the barrier. Tunnelling, other conformers and a weakly bound molecule's free gliding are left out, so the spread isn't the whole error. These are single steps on an ideal face, and not rates of growth.", "celsius": [250, 400, 550], "pressures_Pa": {"precursor": 10, "inhibitor": 100, "co-reactant": 100}}, "surfaces": {"Mo(110)": {"is": "bare Mo(110)", "work_function_eV": {"r²SCAN+rVV10": 4.74}}, "SiOCH": {"is": "methylated amorphous SiO₂ (a model of SiOCH), with 2.8 Si–CH₃ and 1.4 OH per nm²", "note": "This is one patch of 1.5 nm² of one glass, whose sites differ from each other and from other patches'. It has strained small rings, and hollows about 5 Å deep. Its methyls are all on top, where a real low-k film also has them inside, and often pores.", "slab's_band_edges_from_the_vacuum_eV": {"r²SCAN+rVV10": {"highest_filled": -7.73, "lowest_empty": -1.43}, "HSE06-D3(BJ)": {"highest_filled": -8.57, "lowest_empty": -1.24}}}}, "precursor_on_the_clean_surfaces": {"Mo(110)": {"cell": "1.12 nm², 64 atoms before the gas, 3×3 k-points and 510 eV", "doubts": ["Some of these results are doubtful; see the notes after them."], "whole_molecule": {"held_by": "4 bonds between its Mo and the face's Mo and 8 bonds between its Cl and the face's Mo", "shortest_distances_Å": {"its Mo to the face's Mo": 2.58, "its Cl to the face's Mo": 2.41}, "its_most_stretched_bond": "Mo–Cl, by 16%", "bader_charge_of_the_bound_molecule_e": -1.8, "binding_energy_eV": {"r²SCAN+rVV10": -6.78, "rev-vdW-DF2": -6.31, "optB88-vdW": -6.23, "spread": "0.55 eV (8%)"}, "vibrations": "calculated", "desorption": {"log10_prefactor_per_second_at_400_C": 17.4, "log10_rate_constant_per_second": {"r²SCAN+rVV10": [-46.6, -32.3, -23.3], "rev-vdW-DF2": [-42.0, -28.8, -20.4], "optB88-vdW": [-41.3, -28.2, -19.9], "spread": [5.3, 4.1, 3.4]}}}, "fastest_reaction_by_r²SCAN+rVV10_at_400_C": {"equation": "MoCl₅ → MoCl₄* + Cl*", "doubts": ["Some of these results are doubtful; see the notes after them."], "sort": "scission of its Mo–Cl bond", "bader_charge_of_the_gas's_atoms_at_its_end_e": -2.19, "reaction_energy_eV": {"r²SCAN+rVV10": -7.56, "rev-vdW-DF2": -6.98, "optB88-vdW": -6.85, "spread": "0.71 eV (9%)"}, "vibrations": "calculated", "notes_on_the_results": {"doubts": ["No barrier was found on the path to its product, so its rate is an upper limit."]}}, "log10_rate_of_the_fastest_reaction_per_site_per_second": {"r²SCAN+rVV10": [4.1, 4.1, 4.0], "rev-vdW-DF2": [4.1, 4.1, 4.0], "optB88-vdW": [4.1, 4.1, 4.0], "spread": [0.0, 0.0, 0.0]}, "notes_on_the_results": {"doubts": ["The search for poses also met a reacted state (MoCl₅ → MoCl₃* + Cl* + Cl*) at about -7.7 eV in r²SCAN+rVV10, below the bound molecule and every product on the surface that is given. No path to it is given, so the molecule may be held more firmly than these values and rates suggest."]}}, "SiOCH": {"cell": "1.45 nm², 109 atoms before the gas, 1×1 k-points and 540 eV", "whole_molecule": {"held_by": "1 bond between its Mo and the face's O and 1 hydrogen bond between its Cl and the face's H", "shortest_distances_Å": {"its Mo to the face's O": 2.27, "its Cl to the face's H": 2.47}, "its_most_stretched_bond": "Mo–Cl, by 5%", "bader_charge_of_the_bound_molecule_e": -0.06, "binding_energy_eV": {"r²SCAN+rVV10": -0.8, "rev-vdW-DF2": -0.65, "optB88-vdW": -0.86, "HSE06-D3(BJ)": -0.87, "spread": "0.22 eV (27%)"}, "vibrations": "calculated", "desorption": {"log10_prefactor_per_second_at_400_C": 17.2, "log10_rate_constant_per_second": {"r²SCAN+rVV10": [10.8, 12.3, 13.1], "rev-vdW-DF2": [12.3, "at once", "at once"], "optB88-vdW": [10.3, 11.8, 12.8], "HSE06-D3(BJ)": [10.1, 11.7, 12.7], "spread": [2.2, null, null]}}}, "fastest_reaction_by_r²SCAN+rVV10_at_400_C": {"equation": "O–H* + MoCl₅ → O–MoCl₄* + HCl", "sort": "exchange of its Cl with the face's O–H", "lengths_at_its_top_Å": {"O–H, parting": 1.3, "H–Cl, forming": 1.47, "Mo–O, forming": 1.99}, "barrier_eV": {"r²SCAN+rVV10": 0.65, "rev-vdW-DF2": 0.59, "optB88-vdW": 0.6, "HSE06-D3(BJ)": 0.65, "spread": "0.06 eV (9%)"}, "top_eV": {"r²SCAN+rVV10": -0.15, "rev-vdW-DF2": -0.06, "optB88-vdW": -0.25, "HSE06-D3(BJ)": -0.22, "spread": "0.19 eV (127%)"}, "reaction_energy_with_the_by_product_in_the_gas_eV": {"r²SCAN+rVV10": -0.33, "rev-vdW-DF2": -0.28, "optB88-vdW": -0.42, "HSE06-D3(BJ)": -0.54, "spread": "0.26 eV (79%)"}, "desorption_barrier_of_the_by_product_eV": {"r²SCAN+rVV10": 0.28, "rev-vdW-DF2": 0.27, "optB88-vdW": 0.37, "HSE06-D3(BJ)": 0.33, "spread": "0.10 eV (36%)"}, "vibrations": "calculated", "log10_prefactor_per_second_at_400_C": 12.5}, "log10_rate_of_the_fastest_reaction_per_site_per_second": {"r²SCAN+rVV10": [0.8, 0.4, 0.2], "rev-vdW-DF2": [0.0, -0.3, -0.3], "optB88-vdW": [1.8, 1.2, 0.8], "HSE06-D3(BJ)": [1.5, 1.0, 0.7], "spread": [1.8, 1.5, 1.1]}}}, "inhibitor_on_the_clean_surfaces": {"Mo(110)": {"cell": "1.12 nm², 64 atoms before the gas, 3×3 k-points and 510 eV", "whole_molecule": {"held_by": "10 bonds between its C and the face's Mo and 1 bond between its N and the face's Mo", "shortest_distances_Å": {"its C to the face's Mo": 2.2, "its N to the face's Mo": 2.3}, "its_most_stretched_bond": "C–C, by 5%", "bader_charge_of_the_bound_molecule_e": -0.97, "binding_energy_eV": {"r²SCAN+rVV10": -3.47, "rev-vdW-DF2": -3.16, "optB88-vdW": -2.94, "spread": "0.53 eV (15%)"}, "vibrations": "calculated", "desorption": {"log10_prefactor_per_second_at_400_C": 18.8, "log10_rate_constant_per_second": {"r²SCAN+rVV10": [-14.3, -6.9, -2.2], "rev-vdW-DF2": [-11.3, -4.6, -0.3], "optB88-vdW": [-9.2, -2.9, 1.0], "spread": [5.1, 4.0, 3.2]}}}, "fastest_reaction_by_r²SCAN+rVV10_at_400_C": {"equation": "aniline → NHPh* + H*, by N–H scission", "doubts": ["Some of these results are doubtful; see the notes after them."], "sort": "scission of its N–H bond", "lengths_at_its_top_Å": {"N–H, parting": 1.4}, "bader_charge_of_the_gas's_atoms_at_its_end_e": -1.69, "barrier_eV": {"r²SCAN+rVV10": 0.92, "rev-vdW-DF2": 0.9, "optB88-vdW": 0.92, "spread": "0.02 eV (2%)"}, "top_eV": {"r²SCAN+rVV10": -2.55, "rev-vdW-DF2": -2.26, "optB88-vdW": -2.02, "spread": "0.53 eV (21%)"}, "vibrations": "calculated", "log10_prefactor_per_second_at_400_C": 13.5, "notes_on_the_results": {"doubts": ["By r²SCAN+rVV10 at 400 °C its H could return within a second, so its rate holds only if that H is carried off.", "Its reaction energy is that of a lower form of the product, to which no way was calculated."]}}, "log10_rate_of_the_fastest_reaction_per_site_per_second": {"r²SCAN+rVV10": [5.3, 5.3, 5.3], "rev-vdW-DF2": [5.3, 5.3, 5.3], "optB88-vdW": [5.3, 5.3, 5.3], "spread": [0.0, 0.0, 0.0]}, "other_reactions": [{"equation": "aniline → C₆H₆N* + H*, by C–H scission"}]}, "SiOCH": {"cell": "1.45 nm², 109 atoms before the gas, 1×1 k-points and 540 eV", "whole_molecule": {"held_by": "1 hydrogen bond between its N and the face's H and 1 hydrogen bond between its H and the face's O", "shortest_distances_Å": {"its N to the face's H": 1.87, "its H to the face's O": 2.24}, "bader_charge_of_the_bound_molecule_e": 0.06, "binding_energy_eV": {"r²SCAN+rVV10": -0.93, "rev-vdW-DF2": -0.91, "optB88-vdW": -1.13, "HSE06-D3(BJ)": -1.05, "ωB97M-V": -0.98, "spread": "0.22 eV (24%)"}, "vibrations": "calculated", "desorption": {"log10_prefactor_per_second_at_400_C": 17.3, "log10_rate_constant_per_second": {"r²SCAN+rVV10": [9.7, 11.4, 12.5], "rev-vdW-DF2": [9.9, 11.6, 12.6], "optB88-vdW": [7.8, 9.9, 11.2], "HSE06-D3(BJ)": [8.5, 10.5, 11.7], "ωB97M-V": [9.2, 11.0, 12.2], "spread": [2.1, 1.7, 1.4]}}}, "fastest_reaction_by_r²SCAN+rVV10_at_400_C": {"equation": "OH* + aniline → NHPh* + H₂O", "sort": "condensation of its N–H with the face's O–H group", "lengths_at_its_top_Å": {"N–H, parting": 1.3, "Si–O, parting": 1.95, "H–O, forming": 1.21, "Si–N, forming": 1.84}, "barrier_eV": {"r²SCAN+rVV10": 1.76, "rev-vdW-DF2": 1.75, "optB88-vdW": 1.8, "HSE06-D3(BJ)": 1.82, "ωB97M-V": 1.8, "spread": "0.07 eV (4%)"}, "top_eV": {"r²SCAN+rVV10": 0.83, "rev-vdW-DF2": 0.85, "optB88-vdW": 0.67, "HSE06-D3(BJ)": 0.77, "ωB97M-V": 0.82, "spread": "0.18 eV (22%)"}, "reaction_energy_with_the_by_product_in_the_gas_eV": {"r²SCAN+rVV10": 0.24, "rev-vdW-DF2": 0.23, "optB88-vdW": 0.06, "HSE06-D3(BJ)": 0.08, "ωB97M-V": 0.11, "spread": "0.18 eV (75%)"}, "desorption_barrier_of_the_by_product_eV": {"r²SCAN+rVV10": 0.45, "rev-vdW-DF2": 0.4, "optB88-vdW": 0.45, "HSE06-D3(BJ)": 0.42, "ωB97M-V": 0.41, "spread": "0.05 eV (11%)"}, "vibrations": "calculated and estimated", "log10_prefactor_per_second_at_400_C": 11.9}, "log10_rate_of_the_fastest_reaction_per_site_per_second": {"r²SCAN+rVV10": [-8.1, -6.7, -5.5], "rev-vdW-DF2": [-8.7, -6.8, -5.6], "optB88-vdW": [-7.0, -5.5, -4.6], "HSE06-D3(BJ)": [-7.3, -6.2, -5.2], "ωB97M-V": [-7.5, -6.6, -5.5], "spread": [1.7, 1.3, 1.0]}, "other_reactions": [{"equation": "aniline → NHPh* + H*, by N–H scission, opening one of the face's Si–O bonds", "notes_on_the_results": {"doubts": ["At 400 °C its product mostly falls back."]}}]}}, "inhibitor_layers": {"Mo(110)": {"form": "a layer of C₆H₆N from aniline, held by N–Mo and C–Mo bonds (aniline → C₆H₆N* + ½ H₂)", "molecules_in_the_cell": 4, "molecules_per_nm2": 2.6, "height_Å": 2.8, "bonds_to_the_face": {"N–Mo": {"for_each_molecule": 2.2, "mean_Å": 2.29}, "C–Mo": {"for_each_molecule": 9.5, "mean_Å": 2.43}}, "share_of_the_face_hidden_from_above": 0.93, "widest_opening_from_above_Å": 1.1, "widest_opening_with_one_missing_Å": 4.7, "energy_of_adding_the_first_eV": {"r²SCAN+rVV10": -3.3, "rev-vdW-DF2": -3.06, "optB88-vdW": -2.84, "spread": "0.46 eV (14%)"}, "loss_by_H₂": {"equation": "C₆H₆N* + H₂ → aniline + H*", "doubts": ["Some of these results are doubtful; see the notes after them."], "top_eV": {"r²SCAN+rVV10": 1.12, "rev-vdW-DF2": 1.14, "optB88-vdW": 1.23, "spread": "0.11 eV (10%)"}, "note": "In r²SCAN+rVV10 its top is crossed far faster than this, and the rate is set by the escape of what leaves.", "reaction_energy_with_the_by_product_adsorbed_eV": {"r²SCAN+rVV10": -0.27, "rev-vdW-DF2": -0.11, "optB88-vdW": -0.04, "spread": "0.23 eV (85%)"}, "reaction_energy_with_the_by_product_in_the_gas_eV": {"r²SCAN+rVV10": 2.42, "rev-vdW-DF2": 2.2, "optB88-vdW": 2.02, "spread": "0.40 eV (17%)"}, "the_same_with_the_product_settled_to_a_lower_form_which_the_rates_do_not_use_eV": {"r²SCAN+rVV10": 2.03, "rev-vdW-DF2": 1.83, "optB88-vdW": 1.66, "spread": "0.37 eV (18%)"}, "vibrations": "calculated", "notes_on_the_results": {"doubts": ["A stretch of its way has no located saddle, and a higher one may lie there.", "One of its bonds parts where no saddle was located, so its saddle is that of another stage.", "The layer is crowded, in that its weakest molecule gains 0.5 eV less than a lone one in r²SCAN+rVV10. Any one molecule's loss can relieve that, so a fast loss may only thin the layer."]}}}, "SiOCH": {"form": "a layer of C₆H₆N and H from aniline, held by N–Si bonds, in which each molecule has opened one of the face's own bonds (aniline → C₆H₆N* + H*)", "doubts": ["Some of these results are doubtful; see the notes after them."], "height_Å": 5.3, "bonds_to_the_face": {"N–Si": {"for_each_molecule": 1.0, "mean_Å": 1.73}}, "hydrogen_bonds": {"the face's O–H to its N": {"for_each_molecule": 0.2, "mean_Å": 1.81}}, "share_of_the_face_hidden_from_above": 0.88, "widest_opening_from_above_Å": 2.2, "widest_opening_with_one_missing_Å": 3.1, "face's_protons_left_in_the_cell": {"O–H": 8}, "energy_of_adding_the_first_eV": {"r²SCAN+rVV10": -0.95, "rev-vdW-DF2": -0.88, "optB88-vdW": -1.04, "HSE06-D3(BJ)": -1.04, "ωB97M-V": -0.98, "spread": "0.16 eV (17%)"}, "notes_on_the_results": {"doubts": ["By r²SCAN+rVV10 this form wouldn't be taken up in 100 s at 100 Pa and then stay for a second, between 100 and 300 °C, so the layer may not form.", "Its first molecule's energy is -0.95 eV in r²SCAN+rVV10, where the separate calculation of its reactions on the clean face gave -0.54, at another site or in another pose or cell.", "The layer with a hole lies 0.5 eV above the best packing of as many molecules, and one of its face's atoms is 3.3 Å from its place on the clean face. So the hole may be more reactive than a site that was never filled."]}}}, "precursor_on_a_full_layer": {"Mo(110)": {"cell": "1.54 nm², with 140 atoms in the slab and its layer, 2×2 k-points and a cutoff of 510 eV", "doubts": ["Some of these results are doubtful; see the notes after them."], "whole_molecule": {"held_by": "the charge that it has traded with the surface, with hydrogen bonding of its Cl to an inhibitor's H", "shortest_distances_Å": {"its Cl to an inhibitor's H": 2.27}, "height_of_its_Mo_above_the_undisturbed_layer's_highest_heavy_atom_Å": 3.3, "bader_charge_of_the_bound_molecule_e": -0.88, "binding_energy_eV": {"r²SCAN+rVV10": -2.32, "rev-vdW-DF2": -1.84, "optB88-vdW": -2.09, "spread": "0.48 eV (21%)"}, "vibrations": "estimated", "desorption": {"log10_prefactor_per_second_at_400_C": 16.8, "log10_rate_constant_per_second": {"r²SCAN+rVV10": [-4.1, 0.6, 3.5], "rev-vdW-DF2": [0.5, 4.1, 6.4], "optB88-vdW": [-2.0, 2.3, 4.9], "spread": [4.6, 3.5, 2.9]}}}, "fastest_reaction_by_r²SCAN+rVV10_at_400_C": {"equation": "[C₆H₅N]H* + MoCl₅ → [C₆H₅N]MoCl₄* + HCl, where the inhibitor's group is in square brackets", "sort": "an attack at the inhibitor's own N–H", "lengths_at_its_top_Å": {"N–H, parting": 1.53, "H–Cl, forming": 1.43, "Mo–N, forming": 1.88}, "barrier_eV": {"r²SCAN+rVV10": 1.76, "rev-vdW-DF2": 1.5, "optB88-vdW": 1.49, "spread": "0.27 eV (15%)"}, "reaction_energy_with_the_by_product_in_the_gas_eV": {"r²SCAN+rVV10": -0.73, "rev-vdW-DF2": -0.54, "optB88-vdW": -0.74, "spread": "0.20 eV (27%)"}, "desorption_barrier_of_the_by_product_eV": {"r²SCAN+rVV10": 0.6, "rev-vdW-DF2": 0.57, "optB88-vdW": 0.63, "spread": "0.06 eV (10%)"}, "vibrations": "estimated", "log10_prefactor_per_second_at_400_C": 12.0}, "note_on_the_rates": "They take the molecule to wait as the bound ion, whose coverage isn't known. An empty site's rate, which is an upper limit, has a log10 of 2.3 at 400 °C in r²SCAN+rVV10.", "log10_rate_of_the_fastest_reaction_per_site_per_second": {"r²SCAN+rVV10": [-1.2, 1.1], "rev-vdW-DF2": [-2.4, 0.5, 0.4], "optB88-vdW": [-2.3, 0.9, 2.0]}, "notes_on_the_results": {"doubts": ["The bound precursor is partly or wholly an ion, with no bond to the face or the layer. Such ions repel, so this binding holds only for about one to a cell, and doesn't show that they would fill the sites. No hybrid checked that transfer of charge, which semilocal functionals tend to overstate."]}}, "SiOCH": "It wasn't calculated, since this layer isn't shown to stay at any of these temperatures, by any of the methods."}, "precursor_on_a_layer_with_one_molecule_missing": {"Mo(110)": {"cell": "1.54 nm², with 127 atoms in the slab and its layer, 2×2 k-points and a cutoff of 510 eV", "not_searched": ["No further reaction was searched, since in the learned potential the precursor reacts freely with the face itself."], "whole_molecule": {"held_by": "bonding of its Mo to the face's Mo and bonding of its Cl to the face's Mo", "shortest_distances_Å": {"its Cl to the face's Mo": 2.48, "its Mo to the face's Mo": 2.53}, "height_of_its_Mo_above_the_undisturbed_layer's_highest_heavy_atom_Å": -0.2, "bader_charge_of_the_bound_molecule_e": -2.05, "binding_energy_eV": {"r²SCAN+rVV10": -6.45, "rev-vdW-DF2": -5.9, "optB88-vdW": -5.85, "spread": "0.60 eV (9%)"}, "vibrations": "estimated", "desorption": {"log10_prefactor_per_second_at_400_C": 18.1, "log10_rate_constant_per_second": {"r²SCAN+rVV10": [-42.8, -29.2, -20.6], "rev-vdW-DF2": [-37.5, -25.1, -17.2], "optB88-vdW": [-37.0, -24.7, -16.9], "spread": [5.8, 4.5, 3.7]}}}, "fastest_reaction_by_r²SCAN+rVV10_at_400_C": {"equation": "MoCl₅ → MoCl₄* + Cl*", "doubts": ["Some of these results are doubtful; see the notes after them."], "sort": "scission of its Mo–Cl bond", "reaction_energy_eV": {"r²SCAN+rVV10": -6.49, "rev-vdW-DF2": -5.87, "optB88-vdW": -5.77, "spread": "0.72 eV (11%)"}, "vibrations": "from the clean face and estimated", "notes_on_the_results": {"doubts": ["No barrier was found on the path to its product, so its rate is an upper limit.", "That nothing hinders its way from the gas is the learned potential's finding alone."]}}, "log10_rate_of_the_fastest_reaction_per_site_per_second": {"r²SCAN+rVV10": [4.1, 4.1, 4.0], "rev-vdW-DF2": [4.1, 4.1, 4.0], "optB88-vdW": [4.1, 4.1, 4.0], "spread": [0.0, 0.0, 0.0]}}, "SiOCH": "It wasn't calculated, since this layer isn't shown to stay at any of these temperatures, by any of the methods."}, "comparison": {"about": "These are calculated steps on ideal slabs, and no forecast of whether or where a film grows, even where the methods agree. A rule that we built on such steps called 22 of 50 published cases of selective deposition rightly (44%), where always saying “no selectivity” gets 25. What follows comes from the same states as the rates above. The precursor's uptake is how often an empty site gains it for at least a second. Where the bound molecule stays that long, every collision is assumed to count, less any that a calculated saddle before that state turns back. Otherwise it's the collisions times the chance of its likeliest reaction that leaves its central atom there. It has a range where a product can fall back or carry that atom off, or where the whole molecule, if it ignored its neighbours, would fill most sites but leaves within a second, as the further step that uses that state up takes a second or no time. Where r²SCAN+rVV10 has a by-product leave within that second, its calculated exit is the further step, and gives no range. By our own criterion the inhibitor stays where a lone molecule takes the layer's form within 100 s at 100 Pa, and then can't return to the gas within a second. A form that loses an H to a metal, or an acidic one to a bare metallic nitride's N or a metal's adsorbed O (whose hop to the metal is assumed), stays instead unless it's over 0.2 eV uphill in free energy, with that H adsorbed or gone as H₂ at 0.1 Pa, and always where we lack the H's energy. The layer is then taken to be complete, unless heat removes one of its molecules, or takes one over the top of a scission on a metal (other than a β hydrogen's), within a second, which may only thin it, and the precursor then has no rate. Nor has it where a form that wouldn't last crosses such a top, or loses one of two fragments other than H, sooner than it returns to the gas. Otherwise, where no form stays the surface is taken to be clean, though a few molecules may still break there, and where only another form does, whose layer wasn't calculated, the precursor has no rate. A layer is full by our own cut-off on what a further molecule gains, and a missing molecule's site is as it was before the inhibitor came. Further bonds, cross-links and reactions of a molecule's leftover ligands are left out, and only a few sorts of loss were searched. A form that has given off a by-product is assumed not to return, though on a hydroxylated oxide it might, by taking a neighbouring OH's proton.", "the_inhibitor's_fate": {"Mo(110)": {"note": "These leave out its decomposition, which has no calculated rate.", "r²SCAN+rVV10": ["stays unless it decomposes", "stays unless it decomposes", "stays unless it decomposes"], "rev-vdW-DF2": ["stays unless it decomposes", "stays unless it decomposes", "stays unless it decomposes"], "optB88-vdW": ["stays unless it decomposes", "stays unless it decomposes", "stays unless it decomposes"]}, "SiOCH": {"r²SCAN+rVV10": ["doesn't stay by the paths that were found", "doesn't stay", "doesn't stay"], "rev-vdW-DF2": ["doesn't stay by the paths that were found", "doesn't stay", "doesn't stay"], "optB88-vdW": ["doesn't stay by the paths that were found", "doesn't stay", "doesn't stay"], "HSE06-D3(BJ)": ["doesn't stay by the paths that were found", "doesn't stay", "doesn't stay"], "ωB97M-V": ["doesn't stay by the paths that were found", "doesn't stay", "doesn't stay"]}}, "log10_of_the_precursor's_uptake_on_Mo(110)_over_that_on_SiOCH": {"without the inhibitor": {"r²SCAN+rVV10": [3.3, 3.7, 3.9], "rev-vdW-DF2": [4.2, 4.3, 4.4], "optB88-vdW": [2.3, 2.9, 3.2], "spread": [1.9, 1.4, 1.2]}}, "at_400_C": {"the inhibitor": "By r²SCAN+rVV10, on Mo(110) the inhibitor stays unless it decomposes, and on SiOCH it doesn't stay. On Mo(110) no rate is given for the layer's loss by heat. The film's own surface is like Mo(110), so in this model further doses of the inhibitor would fare on the film as they do there.", "without the inhibitor": "By r²SCAN+rVV10, on Mo(110) the precursor binds by 6.8 eV and stays, and is assumed to be taken up at every collision, which is an upper limit, as any barrier on its way in is left out. On SiOCH the precursor is taken up by reacting (O–H* + MoCl₅ → O–MoCl₄* + HCl), at about 10^0 s⁻¹. Its calculated uptake is at least tenfold faster on Mo(110) by all 3 methods. It's over 1 s⁻¹ on both by r²SCAN+rVV10 and optB88-vdW."}}, "run_times": {"about": "Measured hours of all the calculations that this pair draws on, most of which other records share. A card is a GPU.", "programs": ["dft", "dft", "PET-MAD-S 1.6.0", "simple-dftd3 1.7"], "r²SCAN+rVV10": {"core_hours": 992.68, "card_hours": 0.94}, "rev-vdW-DF2": {"core_hours": 101.6}, "optB88-vdW": {"core_hours": 102.21}, "HSE06-D3(BJ)": {"core_hours": 0.17, "card_hours": 0.11}, "ωB97M-V": {"core_hours": 0.36, "card_hours": 0.15}, "searches, and other runs": {"core_hours": 341.43, "card_hours": 0.21}}}